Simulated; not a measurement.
{"formula": "ScCo3P2", "space_group": "C2/m", "property": "magnetic ground state among collinear orders", "method": {"name": "r²SCAN", "program": "dft", "known_error": "On metals of V to Ni other than oxides and halides in our tests, it told rightly whether a magnet has a net moment or is an antiferromagnet in 82 of 96, made strong magnets' net moments 14% too large on average, and gave moments to 13 of 22 that have no magnetic order. Its competing phases and elements may have used any of our builds. Put on one zero, their energies agreed within 0.13 meV per atom in nine of ten, but about one magnetic run in fifty ended in another state."}, "notes": ["The moments are spins alone, and a site's is that within a sphere whose radius is about 0.4 of its atom's shortest bond.", "A label such as Co1 counts that element's sites, in the structure's order.", "The polarisation is averaged over about 0.1 eV.", "Moments that are too large can reverse the polarisation's sign, as they do in iron.", "r²SCAN puts the magnetic metals Cr, Fe and Co too low in energy beside many of their compounds, so one that has been made can seem unstable, most of all where that element is among its competing phases.", "In our tests r²SCAN made most magnetic metals' net moments too large, a few by over half. A weak moment can be several times too large, and even a large one may not be real."], "caution": "Some of these results are doubtful; see the notes after them.", "structure": {"cell": {"a": 14.491, "b": 3.542, "c": 8.845, "beta": 107.35}, "sites": [["Sc", "2a", 0, 0, 0], ["Sc", "4i", 0.1552, 0, 0.6948], ["Co", "2d", 0, 0.5, 0.5], ["Co", "4i", 0.0428, 0, 0.3311], ["Co", "4i", 0.2175, 0, 0.3928], ["Co", "4i", 0.3216, 0, 0.0362], ["Co", "4i", 0.3776, 0, 0.7934], ["P", "4i", 0.1979, 0, 0.1325], ["P", "4i", 0.3608, 0, 0.5437], ["P", "4i", 0.4616, 0, 0.2185]], "relaxed_in": "r²SCAN", "starting_structure": "a calculated one from the Alexandria database"}, "values": {"magnetic_order": "ferrimagnetic", "kind_of_order_is_decided_in_this_method": false, "net_moment_μB_per_formula_unit": 0.09, "magnetisation_T": 0.015, "site_moments_μB": {"Co1": -0.06, "Co3": 0.22, "Co4": -0.13, "Co5": 0.11}, "spin_polarisation_at_fermi_level_percent": 9, "list_of_orders": [{"order": "parallel spins on Co3 with Co4 opposed", "energy_meV_per_magnetic_atom": 0}, {"order": "spins opposed in all of the Co3–Co3 pairs at 7.10 Å and all at 7.50 Å", "energy_meV_per_magnetic_atom": 0.1}, {"order": "spins opposed in none of the Co3–Co3 pairs at 7.10 Å and all at 7.50 Å", "energy_meV_per_magnetic_atom": 0.1}, {"order": "spins opposed in all of the Co3–Co3 pairs at 7.10 Å and none at 7.50 Å", "energy_meV_per_magnetic_atom": 0.2}]}, "ground_state": {"method": "r²SCAN", "program": "dft", "energy_above_hull_meV_per_atom": 22}, "notes_on_the_results": {"notes": ["By their coarse meshes of k-points, the list's energies can be several meV off.", "The magnetic order is undecided, since the lowest states are too close to rank with confidence. The values are for one of them. Spins are opposed in all of the Co4–Co5 pairs at 2.51 Å and in none of the Co3–Co5 pairs at 2.53 Å. DFT often gives a metal weak moments that the real one lacks, so this one's may not be real.", "This is the lowest state found from 11 collinear starts. The list's distances and energies, per magnetic atom, are from rougher runs with fewer k-points, on the structure relaxed from parallel spins. With the full k-points, and relaxed only where that promised a gain, the best other state whose large spins aren't parallel (spins opposed in none of the pairs at 7.10 Å and all at 7.50 Å) lies 0.1 meV per magnetic atom higher. The list leaves out the state without moments, which lies at +1.7. The atoms that count as magnetic here are 2/3 of the Co."]}}